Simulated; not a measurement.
{"series": "A molecule breaks one of a surface atom's bonds (the etchant: HF; the proton's relay: H₂O; the surface: β-Si₃N₄(0001) with 6.0 NH₂ and 6.0 NH per nm²; the site: 1; the bond: to *N (a back bond); the atom's bonds to the solid: 3)", "what_changes": "the atom's end groups", "about": "These values are gathered from the members' own records, and the series may have further members that aren't given here. A pair of members is compared in the methods that have both. The methods disagree on it if two put it in opposite orders, each by more than any stated margin, and it's otherwise too close to tell if one is within that margin. Signs are counted likewise. A percentage is null where the mean size is within the margin. Agreement between methods doesn't show that they're right.", "quantities": [{"quantity": "the adsorption energy, in eV", "methods_and_checks": ["Plane-wave PAW DFT on slabs in the DFT code, with no zero-point terms. A learned potential proposed the structures, r²SCAN+rVV10 converged them, and any other method is a single point on those. Where 17 saddles from the same search were set against experiments, mostly for small molecules on silicon and metals, r²SCAN+rVV10's energy from the gas was off by 0.38 eV on average (70% of their mean size), and too low in 16. Against seven measured activation energies of eliminations from silanes, halodisilanes and germanes in the gas, r²SCAN+rVV10 with zero-point terms was off by 0.18 eV on average (8%), and missed our mark on the changes between like reactions (0.28 eV off, or about 100% of their mean size). On those molecules ωB97M-V (7%) and CCSD(T) (5%) met our marks. The highest step of one atom's removal didn't predict the measured activation energies of eight whole etches of Si and SiO₂, and missed our mark. Three of those, all by halogens or their atoms, had a stage for which no path to a stable product was found, and the other five were off by 0.8 eV on average (about 80%). RPBE has no dispersion term, so can put a state that dispersion binds, as it does a large adsorbed molecule, far too high. The methods' agreement is therefore also counted without it. A value “on a cluster” is a hybrid's on the slab, corrected to the named method on a cluster that is cut from it, and so isn't independent of that hybrid's."], "members": [{"member": "(NH₂)", "note": "Its own record lists a doubt.", "r²SCAN+rVV10": -1.5, "CCSD(T) on a cluster": -1.28, "HSE06-D3(BJ)": -1.37, "rev-vdW-DF2": -1.36, "RPBE": -0.67, "ωB97M-V": -1.31}, {"member": "F", "note": "Its own record lists a doubt. Its path starts with one bond already parted, for which no saddle was located.", "r²SCAN+rVV10": -1.44, "CCSD(T) on a cluster": -1.18, "HSE06-D3(BJ)": -1.31, "rev-vdW-DF2": -1.29, "RPBE": -0.6, "ωB97M-V": -1.23}], "agreement": {"margin": 0.03, "all methods but CCSD(T) on a cluster and RPBE": {"on_each_member's_sign": {"agree": 2, "disagree": 0}, "on_each_pair's_order": {"agree": 1, "disagree": 0}}, "all methods": {"on_each_member's_sign": {"agree": 2, "disagree": 0}, "on_each_pair's_order": {"agree": 1, "disagree": 0}}, "HSE06-D3(BJ) against r²SCAN+rVV10": {"on_each_member's_sign": {"agree": 2, "disagree": 0}, "on_each_pair's_order": {"agree": 1, "disagree": 0}, "mean_difference": 0.13, "mean_absolute_difference_as_percent_of_the_mean_size": 8.8, "mean_absolute_difference_in_changes_between_members_as_percent_of_their_mean_size": 0.0}, "rev-vdW-DF2 against r²SCAN+rVV10": {"on_each_member's_sign": {"agree": 2, "disagree": 0}, "on_each_pair's_order": {"agree": 1, "disagree": 0}, "mean_difference": 0.145, "mean_absolute_difference_as_percent_of_the_mean_size": 9.9, "mean_absolute_difference_in_changes_between_members_as_percent_of_their_mean_size": 16.7}, "ωB97M-V against r²SCAN+rVV10": {"on_each_member's_sign": {"agree": 2, "disagree": 0}, "on_each_pair's_order": {"agree": 1, "disagree": 0}, "mean_difference": 0.2, "mean_absolute_difference_as_percent_of_the_mean_size": 13.6, "mean_absolute_difference_in_changes_between_members_as_percent_of_their_mean_size": 33.3}, "CCSD(T) on a cluster against r²SCAN+rVV10": {"on_each_member's_sign": {"agree": 2, "disagree": 0}, "on_each_pair's_order": {"agree": 1, "disagree": 0}, "mean_difference": 0.24, "mean_absolute_difference_as_percent_of_the_mean_size": 16.3, "mean_absolute_difference_in_changes_between_members_as_percent_of_their_mean_size": 66.7}, "RPBE against r²SCAN+rVV10": {"on_each_member's_sign": {"agree": 2, "disagree": 0}, "on_each_pair's_order": {"agree": 1, "disagree": 0}, "mean_difference": 0.835, "mean_absolute_difference_as_percent_of_the_mean_size": 56.8, "mean_absolute_difference_in_changes_between_members_as_percent_of_their_mean_size": 16.7}}}, {"quantity": "the reaction energy, in eV", "methods_and_checks": ["Plane-wave PAW DFT on slabs in the DFT code, with no zero-point terms. A learned potential proposed the structures, r²SCAN+rVV10 converged them, and any other method is a single point on those. Where 17 saddles from the same search were set against experiments, mostly for small molecules on silicon and metals, r²SCAN+rVV10's energy from the gas was off by 0.38 eV on average (70% of their mean size), and too low in 16. Against seven measured activation energies of eliminations from silanes, halodisilanes and germanes in the gas, r²SCAN+rVV10 with zero-point terms was off by 0.18 eV on average (8%), and missed our mark on the changes between like reactions (0.28 eV off, or about 100% of their mean size). On those molecules ωB97M-V (7%) and CCSD(T) (5%) met our marks. The highest step of one atom's removal didn't predict the measured activation energies of eight whole etches of Si and SiO₂, and missed our mark. Three of those, all by halogens or their atoms, had a stage for which no path to a stable product was found, and the other five were off by 0.8 eV on average (about 80%). RPBE has no dispersion term, so can put a state that dispersion binds, as it does a large adsorbed molecule, far too high. The methods' agreement is therefore also counted without it. A value “on a cluster” is a hybrid's on the slab, corrected to the named method on a cluster that is cut from it, and so isn't independent of that hybrid's."], "members": [{"member": "(NH₂)", "note": "Its own record lists a doubt. It's to the lowest product found, which is at another bond or site than the path. The path's own is +0.55 eV in r²SCAN+rVV10.", "r²SCAN+rVV10": -0.41, "CCSD(T) on a cluster": -0.22, "HSE06-D3(BJ)": -0.21, "rev-vdW-DF2": -0.27, "RPBE": 0.04, "ωB97M-V": -0.28}, {"member": "F", "note": "Its own record lists a doubt. It's to the lowest product found, which is at another bond or site than the path. The path's own is +0.02 eV in r²SCAN+rVV10.", "r²SCAN+rVV10": -0.34, "CCSD(T) on a cluster": -0.2, "HSE06-D3(BJ)": -0.13, "rev-vdW-DF2": -0.18, "RPBE": 0.13, "ωB97M-V": -0.24}], "agreement": {"margin": 0.03, "all methods but CCSD(T) on a cluster and RPBE": {"on_each_member's_sign": {"agree": 2, "disagree": 0}, "on_each_pair's_order": {"agree": 1, "disagree": 0}}, "all methods": {"on_each_member's_sign": {"agree": 0, "disagree": 2}, "on_each_pair's_order": {"agree": 0, "disagree": 0, "too_close_to_tell": 1}}, "HSE06-D3(BJ) against r²SCAN+rVV10": {"on_each_member's_sign": {"agree": 2, "disagree": 0}, "on_each_pair's_order": {"agree": 1, "disagree": 0}, "mean_difference": 0.205, "mean_absolute_difference_as_percent_of_the_mean_size": 54.7, "mean_absolute_difference_in_changes_between_members_as_percent_of_their_mean_size": 14.3}, "rev-vdW-DF2 against r²SCAN+rVV10": {"on_each_member's_sign": {"agree": 2, "disagree": 0}, "on_each_pair's_order": {"agree": 1, "disagree": 0}, "mean_difference": 0.15, "mean_absolute_difference_as_percent_of_the_mean_size": 40.0, "mean_absolute_difference_in_changes_between_members_as_percent_of_their_mean_size": 28.6}, "ωB97M-V against r²SCAN+rVV10": {"on_each_member's_sign": {"agree": 2, "disagree": 0}, "on_each_pair's_order": {"agree": 1, "disagree": 0}, "mean_difference": 0.115, "mean_absolute_difference_as_percent_of_the_mean_size": 30.7, "mean_absolute_difference_in_changes_between_members_as_percent_of_their_mean_size": 42.9}, "CCSD(T) on a cluster against r²SCAN+rVV10": {"on_each_member's_sign": {"agree": 2, "disagree": 0}, "on_each_pair's_order": {"agree": 0, "disagree": 0, "too_close_to_tell": 1}, "mean_difference": 0.165, "mean_absolute_difference_as_percent_of_the_mean_size": 44.0, "mean_absolute_difference_in_changes_between_members_as_percent_of_their_mean_size": 71.4}, "RPBE against r²SCAN+rVV10": {"on_each_member's_sign": {"agree": 0, "disagree": 2}, "on_each_pair's_order": {"agree": 1, "disagree": 0}, "mean_difference": 0.46, "mean_absolute_difference_as_percent_of_the_mean_size": 122.7, "mean_absolute_difference_in_changes_between_members_as_percent_of_their_mean_size": 28.6}}}]}